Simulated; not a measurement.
{"formula": "Y2IrGa3", "space_group": "P6_3/mmc", "property": "magnetic ground state among collinear orders", "method": {"name": "r²SCAN", "program": "dft", "known_error": "On metals with no moment on V to Ni or in an f shell in our tests, it told rightly whether a magnet has a net moment or is an antiferromagnet in 4 of 7, gave moments to 7 of 18 that have no magnetic order, and made weak magnets' moments several times too large. Its competing phases and elements may have used any of our builds. Put on one zero, their energies agreed within 0.13 meV per atom in nine of ten, but about one magnetic run in fifty ended in another state."}, "notes": ["The moments are spins alone, and a site's is that within a sphere whose radius is about 0.4 of its atom's shortest bond.", "The values with spin–orbit coupling rest on a further run, with no atom moved and the spins started along c. All the others leave it out.", "The polarisation is averaged over about 0.1 eV."], "caution": "Some of these results are doubtful; see the notes after them.", "structure": {"cell": {"a": 5.477, "c": 8.579}, "sites": [["Y", "4f", "1/3", "2/3", 0.0509], ["Ir", "2a", 0, 0, 0], ["Ga", "6h", 0.8347, 0.6694, 0.25]], "relaxed_in": "r²SCAN", "starting_structure": "a calculated one from the Alexandria database"}, "values": {"magnetic_order": "ferromagnetic", "kind_of_order_is_decided_in_this_method": false, "net_moment_μB_per_formula_unit": 0.27, "magnetisation_T": 0.028, "site_moments_μB": {"Y": 0.08, "Ir": -0.04}, "spin_polarisation_at_fermi_level_percent": 6, "with_spin_orbit": {"net_spin_moment_μB_per_formula_unit": 0.22}, "without_it_on_the_same_k_points": {"net_spin_moment_μB_per_formula_unit": 0.22}, "list_of_orders": [{"order": "parallel spins", "energy_meV_per_magnetic_atom": 0}, {"order": "no moments", "energy_meV_per_magnetic_atom": 3.6}]}, "ground_state": {"method": "r²SCAN", "program": "dft", "energy_above_hull_meV_per_atom": 47}, "notes_on_the_results": {"notes": ["By their coarse meshes of k-points, the list's energies can be several meV off.", "Another structure of this formula, one from Alexandria in space group Cm, lies 11 meV per atom below the crystal.", "The magnetic order is undecided, since the lowest states are too close to rank with confidence. The values are for one of them. DFT often gives a metal weak moments that the real one lacks, so this one's may not be real.", "This is the lowest state found from seven collinear starts. The list's distances and energies, per Y, are from rougher runs with fewer k-points, on the structure relaxed from parallel spins. With the two compared states relaxed and with the full k-points, the best other state lies 1.4 meV per Y higher."]}}